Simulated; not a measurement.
{"formula": "V2O3(SeO3)2", "space_group": "P2_1/c", "property": "point defect", "of": {"defect": "Pm on V's site", "site": ["V", "4e", 0.388, 0.1286, 0.6313]}, "method": {"name": "HSE06 supercell at one k-point, with the atoms held where r²SCAN+rVV10 left them after a search in PBEsol, and corrected for its size, with the 4f electrons of Pm held in the core, as many as Pm³⁺ has", "program": "VASP 6.6.1, with our DFT code for the band gap and the permittivities, and pydefect 0.10.1 for the correction", "known_error": "This sort of defect wasn't checked systematically, but donors' levels deeper than 0.1 eV were 0.3 eV from measured ones on average, and anion vacancies' 0.5 eV; any level at which the 4f shell of Pm gains or loses an electron is missing, and so is any charge that needs one."}, "notes": ["Charges from +2 to −2 were calculated, in a supercell of 104 atoms whose images lie 9.9 Å apart. There, at one mean-value k-point, away from Γ, VASP relaxed 17 defect structures with PBEsol, and then, with r²SCAN+rVV10, the best at each charge that the defect held. A relaxation stops, often at its first step in the second functional, once it is predicted to gain under 4 meV more in the first or 8 meV in the second, and that gain is counted. One that runs out of steps may have up to 50 meV left. The size correction (after Kumagai and Oba) uses a static permittivity of 5 to 26 by axis. Of two sites it is on the one that is lowest at a charge of −2, by 0.44 eV in PBEsol. Its other charges were started only there, and on another site its levels may differ.", "This Pm has no valence electron left to give once the defect's charge is −2, so at 0 the further holes are on the host's atoms. Only the nearest neighbours are listed, so longer bonds may be left out.", "In such a compound of V, HSE06's gap may be too wide as well as too narrow, and the levels' depths err with it.", "The remaining notes are on the crystal's structure and ground state.", "In our tests on thirteen oxides of pentavalent V, the gap in r²SCAN was from 13% narrower than the measured one to 30% wider, and more often wider."], "caution": "Some of these results are doubtful; see the notes after them.", "values": {"host_band_gap_eV": 3.3, "stable_charges": [1, 0, -2], "transition_levels": [{"charges": "+1/0", "above_valence_band_eV": 1.2, "below_conduction_band_eV": 2.1}, {"charges": "0/-2", "above_valence_band_eV": 2.07, "below_conduction_band_eV": 1.23}]}, "structure": {"cell": {"a": 7.046, "b": 7.008, "c": 13.91, "beta": 101.2}, "sites": [["V", "4e", 0.0385, 0.1688, 0.4253], ["V", "4e", 0.388, 0.1286, 0.6313], ["Se", "4e", 0.0435, 0.72, 0.3581], ["Se", "4e", 0.4016, 0.6787, 0.6266], ["O", "4e", 0.0643, 0.537, 0.8412], ["O", "4e", 0.0918, 0.6967, 0.4829], ["O", "4e", 0.1708, 0.1707, 0.8932], ["O", "4e", 0.1864, 0.0618, 0.5305], ["O", "4e", 0.2023, 0.7355, 0.1656], ["O", "4e", 0.2025, 0.1924, 0.1654], ["O", "4e", 0.4672, 0.0974, 0.766], ["O", "4e", 0.4717, 0.7281, 0.4073], ["O", "4e", 0.4924, 0.1029, 0.3867]], "relaxed_in": "r²SCAN+rVV10", "starting_structure": "a calculated one from the Materials Project"}, "ground_state": {"method": "r²SCAN+rVV10", "program": "our DFT code", "energy_above_hull_meV_per_atom": 0, "magnetic_order": "none"}, "notes_on_the_results": {"notes": ["VASP then ran HSE06 on five of the defect's structures and on the perfect cell, with the atoms held. Those are the states that were stable in r²SCAN or might become so, and the hybrid hasn't tested any other charge. The valence-band top is the perfect cell's highest level, moved by r²SCAN's step from its k-point to the true top, and the gap of 3.3 eV is HSE06's by our DFT code.", "As the Fermi level rises through the gap, the defect's charge goes from +1 to 0, then −2. (+1/0) lies 1.20 eV above the valence-band top and 2.10 eV below the conduction-band bottom. (0/−2) lies 2.07 eV above the valence-band top and 1.23 eV below the conduction-band bottom. It takes more than one electron at once (negative U), and there the charge −1 lies 0.84 eV higher.", "Counting from the valence-band top, the study from r²SCAN+rVV10's energies, in the same gap, has (+1/0) at 1.39 eV; (0/−2) at 1.90 eV.", "At a charge of −2, it has 5 O at 2.22 to 2.34 Å, where V had 5 O at 1.57 to 1.94 Å, and one O atom has moved 0.8 Å away from the defect's site. At a charge of 0, it has 5 O at 2.21 to 2.40 Å, where V had 5 O at 1.57 to 1.94 Å, and lies 0.5 Å off the site, and one O atom has moved 1.5 Å away from the defect's site. At a charge of +1, with one unpaired electron and 69% of the atoms' spin on two O and one Se, it has 7 O at 2.22 to 2.64 Å, where V had 5 O at 1.57 to 1.94 Å, and lies 0.9 Å off the site, and one O atom has moved 1.9 Å away from the defect's site.", "At a charge of 0, HSE06 leaves a force of 1.2 eV/Å, net of any in the perfect cell, on an atom, so that state might gain up to some tenths of an eV by relaxing.", "At a charge of +2 at least one starting structure didn't settle, or rearranged the whole cell, and is left out. The 4f electrons of Pm are held in the core, so any band edge, level or trapping that they would bring is left out.", "The remaining notes are on the crystal's structure and ground state.", "Learned potentials relaxed some other structures of this formula and put them higher, and DFT didn't calculate them, so one may still be lower."]}, "run_times": {"this_property": ["Our DFT code, r²SCAN single point, 2 runs (52 atoms): 10 s (18 k-points) and 24 s (72 k-points) on 16 vCPUs (AMD EPYC).", "Our DFT code, r²SCAN single point with band energies, 3 runs (52 atoms): from 13 s (18 k-points, bands at 5 k-points) to 37 s (18 k-points, bands at 66 k-points) on 16 vCPUs (AMD EPYC), summing to 64 s.", "Our DFT code, HSE06 single point (52 atoms, 18 k-points): 4.8 min on 32 vCPUs (AMD EPYC).", "Our DFT code, r²SCAN DFPT Γ-point phonons, permittivity and Born charges with their ground state (52 atoms, 24 k-points, further k-points of its own for the field's response): 5.8 min on 16 vCPUs (AMD EPYC).", "pydefect, finite-size charge corrections, 29 runs: 2 to 12 s each on 4 vCPUs (AMD EPYC), summing to 1.8 min.", "Its runs, timed or not, include those on the perfect crystal, and the semilocal search for the defect's structures."]}}